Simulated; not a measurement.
{"formula": "La2Mg4RuIr", "space_group": "Amm2", "property": "orbital make-up of the electronic states", "method": {"name": "r²SCAN, with Löwdin's projections of the states", "program": "our DFT code", "known_error": "In our tests on 61 crystals, our DFT code and VASP agreed within 0.05 eV on a centre and 1 point on a share nine times in ten, but another choice of orbitals often changes a share by 10 to 60% of itself, and typically moves a centre by 0.1 eV, or by 0.3 for an early metal's d and 0.7 for a metal's p."}, "notes": ["Our DFT code projects the states on free atoms' orbitals, made orthogonal by Löwdin's method, and our own script averages over energy, so counts and shares are approximate.", "A shell's centre is the mean energy of the middle 80% of its filled states, over all its element's atoms, and its marks are the means around their 10% and 90% points. Its count includes its share of the bonds, so a formally empty shell has one too.", "Energies are from the Fermi level, and states are counted down to −12 eV, or −17 for La 5d. A shell may have gaps between its marks, so its centre is a mean and needn't be a level. Weight in a distant band can pull a mark far out, and the centre too.", "Densities of states are of both spins, and are converged to about 5%, except beside narrow peaks and in dips. Those at the Fermi level are averaged over about 0.1 eV, so beside a steep edge they take in its tail.", "The rest of the states lies in shells that aren't named, such as most elements' outer s, or in no orbital, as between the atoms. Most metals' empty p shells aren't projected on, so their neighbours' counts and shares take in part of that weight.", "The d shell of La is wide enough to take in part of the neighbours' states, so its weight in the filled states and at the Fermi level can be too high.", "The f shell of La is empty in the free atom, so its count is mixed in from other states, and its weight in the filled states and at the Fermi level depends much on the projection.", "These states are calculated without spin–orbit coupling, which would split Ir 5d."], "caution": "The crystal's structure or ground state is in some doubt; see the notes after the results.", "structure": {"cell": {"a": 8.131, "b": 4.445, "c": 10.23}, "sites": [["La", "2a", 0, 0, 0], ["La", "2b", 0.5, 0, 0.1014], ["Mg", "4c", 0.1968, 0, 0.7064], ["Mg", "4c", 0.3061, 0, 0.3834], ["Ru", "2a", 0, 0, 0.2348], ["Ir", "2b", 0.5, 0, 0.8302]], "relaxed_in": "r²SCAN", "starting_structure": "a calculated one from the Open Quantum Materials Database"}, "values": {"filled_shells": {"La 5d": {"electrons_per_atom": 2.6, "centre_eV": -2.08, "lower_mark_eV": -3.8, "upper_mark_eV": -0.3}, "La 4f": {"electrons_per_atom": 0.2, "centre_eV": -1.57, "lower_mark_eV": -2.7, "upper_mark_eV": -0.2}, "Ru 4d": {"electrons_per_atom": 7.8, "centre_eV": -1.87, "lower_mark_eV": -2.8, "upper_mark_eV": -0.7}, "Ir 5d": {"electrons_per_atom": 8.5, "centre_eV": -2.36, "lower_mark_eV": -3.2, "upper_mark_eV": -1.3}}, "states_at_the_fermi_level_per_eV_per_atom": 0.76, "mean_states_per_eV_per_atom_in_ranges_from_the_fermi_level": {"−1.5 to 0 eV": 0.61, "−0.3 to 0 eV": 0.77, "0 to 0.3 eV": 0.68, "0 to 1.5 eV": 0.59}, "shares_at_the_fermi_level_percent": {"La 5d": 34, "Ru 4d": 13, "Ir 5d": 9, "La 4f": 5, "the rest": 38}, "states_at_the_fermi_level_per_eV_per_atom_of_its_element": {"La 5d": 1.04, "La 4f": 0.14, "Ru 4d": 0.81, "Ir 5d": 0.56}}, "ground_state": {"method": "r²SCAN", "program": "our DFT code", "energy_above_hull_meV_per_atom": 23, "magnetic_order": "none"}, "notes_on_the_results": {"notes": ["Within 1.5 eV of the Fermi level the density of states, per eV and atom and averaged over about 0.1 eV, is highest (0.96) at the lower end of that range. Within 1.5 eV of the Fermi level it is lowest (0.39) at −1.10 eV.", "The remaining notes are on the crystal's structure and ground state.", "The crystal's relaxation moved far from the starting structure."]}, "run_times": {"this_property": ["Our DFT code, r²SCAN single point with density of states (8 atoms, 405 k-points, 2,048-point k-mesh for the density of states): 60 s on 16 vCPUs (AMD EPYC)."]}}